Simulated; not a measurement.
{"formula": "Sr2Ta2O7", "space_group": "Cmc2_1", "property": "large polarons", "method": {"name": "r²SCAN, by Fröhlich's model and Feynman's solution of it, from the band masses, the Born charges and the vibrations at Γ", "program": "dft", "known_error": "In our tests on six simple semiconductors and halides, the electrons' coupling lay within 20% of the value that follows from measurements in five (listed by Devreese, arXiv:cond-mat/0004497) and was half of it in CuCl (whose measured phonon we took from memory), and holes, edges of d or f bands and compounds of Pb, Bi or Po weren't tested."}, "notes": ["Spin–orbit coupling is left out. Where an edge is made of the levels of Ta, other than s levels, it can change that carrier's mass severalfold, and the other values change with the mass.", "Masses are in electron masses, at the polar phonons' energy from each band edge, and α is the Fröhlich coupling. The model leaves out short-range forces, which can trap a carrier whatever its α.", "The remaining notes are on the crystal's structure and ground state.", "In a wide-gap oxide of Ti, V, Nb, Ta, Mo or W, the gap in r²SCAN is typically 0 to 15% below the measured edge of absorption, by our tests."], "caution": "Some of these results are doubtful; see the notes after them.", "structure": {"cell": {"a": 3.959, "b": 27.291, "c": 5.7}, "sites": [["Sr", "4a", 0, 0.0533, 0], ["Sr", "4a", 0, 0.2133, 0.4835], ["Ta", "4a", 0, 0.3402, 0.4918], ["Ta", "4a", 0, 0.4449, 0.9975], ["O", "4a", 0, 0.0471, 0.501], ["O", "4a", 0, 0.1494, 0.9979], ["O", "4a", 0, 0.292, 0.7231], ["O", "4a", 0, 0.2954, 0.2468], ["O", "4a", 0, 0.3985, 0.7515], ["O", "4a", 0, 0.403, 0.267], ["O", "4a", 0, 0.4978, 0.7411]], "relaxed_in": "r²SCAN", "starting_structure": "a calculated one from the Materials Project"}, "values": {"electron_frohlich_coupling": 3.54, "electron_polaron_binding_meV": 221, "electron_polaron_mass_m_e": 2.3, "hole_frohlich_coupling": 5.92, "hole_polaron_binding_meV": null, "hole_polaron_mass_m_e": null, "mean_longitudinal_polar_phonon_meV": 60}, "ground_state": {"method": "r²SCAN", "program": "dft", "energy_above_hull_meV_per_atom": 0, "magnetic_order": "none"}, "notes_on_the_results": {"notes": ["ε∞ is 4.12 and ε₀ is too large to be sure of, and 1/ε∞ − 1/ε₀, as a mean over directions, is 0.224. The longitudinal polar modes that screen most lie between 29 and 102 meV. One mean stands for them only roughly.", "Electrons, at Γ: the conductivity mass is 0.91, and α uses ⟨√m⟩² = 0.94. Summed over the polar modes, α is 3.54, and with a mean phonon of 59 meV the length √(ħ/2mω) is 8.3 Å. The polaron is bound by 221 meV, and its mass is 2.3. With the band's anisotropy, the coupling adds to the polaron's mass, to first order, as α = 4.17 would in a round band. By direction and band, the masses run from about 0.40 to 2.4 or more, so one mass stands for them only roughly. The band is no ellipsoid, and by a rough estimate its warping could change the polaron's mass by a tenth to a fifth.", "Holes, at Γ: the conductivity mass is 2.5, and α uses ⟨√m⟩² = 2.9. Summed over the polar modes, α is 5.92, and with a mean phonon of 63 meV the length √(ħ/2mω) is 4.6 Å. The polaron is bound by 414 meV, and its mass is 38. With the band's anisotropy, the coupling adds to the polaron's mass, to first order, as α = 8.12 would in a round band. By direction and band, the masses run from about 1.2 to 24 or more, so one mass stands for them only roughly. The polaron's binding and mass count as no value, since so strongly coupled a carrier may well trap itself and hop, which a large polaron's model doesn't describe. Many carriers would lie further from the edge than the band was followed, so the conductivity mass and the polaron's mass are rough. At 0.80 Å⁻¹ from this edge the band is still within 0.03 eV of it, where even the heaviest fitted mass would put it 0.10 eV away. So the band is flatter along that way than the model takes it to be, or has another valley there, and these carriers' values are rough.", "Each band within 0.12 eV of an edge is calculated out to 0.4 Å⁻¹ from it, and interpolated smoothly between the calculated directions. The conductivity mass is from the carriers' mean squared speed in those bands, by Boltzmann's weights. Their kT is set to two fifths of the phonons' energy, so that a parabolic band's current would be carried at that energy.", "For the coupling and the range of masses, a band is taken as a parabola in each direction, which understates α and the polaron's mass where it flattens further out. Where it doesn't reach the phonons' energy, the parabola is fitted where it comes nearest to that, and is rough. In the coupling, a split-off band counts by its Boltzmann factor at 300 K, or is left out if it's over 0.04 eV away and flat in some direction. A polaron's mass is the conductivity mass times the factor that Feynman's whole solution gives for the ellipsoid that best fits its band.", "The lowest vibration at Γ, at 23 cm⁻¹, is too near zero to tell whether the crystal would distort."]}, "run_times": {"this_property": ["r²SCAN DFPT Γ-point phonons, permittivity and Born charges with their ground state (22 atoms, 40 k-points, 384-point k-mesh for the field's response in a reduced basis): 11 min on 16 vCPUs (AMD EPYC).", "r²SCAN single point with band energies (22 atoms, 40 k-points, bands at 56 k-points): 11 s on 16 vCPUs (AMD EPYC).", "r²SCAN single point with band energies, 11 runs (22 atoms, 40 k-points): from 13 s (bands at 6 k-points) to 97 s (bands at 16 k-points) on 4 vCPUs, summing to 7.9 min.", "Together these used 3.6 vCPU-hours."]}}